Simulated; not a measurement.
{"formula": "Hf2MoB2", "space_group": "P4/mbm", "property": "electric field gradients and quadrupole couplings", "method": {"name": "r²SCAN", "program": "dft", "known_error": "In our tests on 74 crystals, 83 quadrupole couplings of various elements lay typically 10% from the measured ones, and within 25% four times in five, though small ones can be far off."}, "notes": ["The gradients are for atoms at rest. Vzz is the tensor's principal value of largest size. A coupling is the size of eQVzz/h, for the isotope's tabulated quadrupole moment Q (Stone, IAEA, INDC(NDS)-0833, 2021).", "Spin–orbit coupling is left out, which can move the gradients at and beside Hf. In our tests it moved some heavy elements' by next to nothing, and Bi's in Bi₂Se₃ by over half."], "caution": "Some of these results are doubtful; see the notes after them.", "values": {"sites": {"Hf": {"Vzz_1e21_V_per_m2": -3.59, "asymmetry": 0.92, "isotope": "177Hf", "quadrupole_coupling_size_MHz": 293, "highest_NQR_line_MHz": 57.0}, "Mo": {"Vzz_1e21_V_per_m2": 8.75, "asymmetry": 0.0, "isotope": "95Mo", "quadrupole_coupling_size_MHz": 4.66, "highest_NQR_line_MHz": 1.4}, "B": {"Vzz_1e21_V_per_m2": 0.41, "asymmetry": 0.33, "Vzz_axis": "along c", "isotope": "11B", "quadrupole_coupling_size_MHz": 0.402, "highest_NQR_line_MHz": 0.205}}}, "structure": {"cell": {"a": 6.289, "c": 3.366}, "sites": [["Hf", "4g", 0.1846, 0.6846, 0], ["Mo", "2b", 0, 0, 0.5], ["B", "4h", 0.3967, 0.8967, 0.5]], "relaxed_in": "r²SCAN", "starting_structure": "a calculated one from the Alexandria database"}, "ground_state": {"method": "r²SCAN", "program": "dft", "energy_above_hull_meV_per_atom": 28, "magnetic_order": "none"}, "notes_on_the_results": {"notes": ["By Löwdin's projections, B's p orbital along the axis of Vzz holds 0.86 electrons, and the two across it 0.91 each on average. These counts move charge from anions to cations, so they compare only between sites with like neighbours, and to about 0.03 electron. In our tests an imbalance of under 0.2 electron followed the gradient poorly.", "At Hf and Mo, a coarser mesh of k-points may change the gradient by up to a quarter, or by 0.04 × 10²¹ V/m² where it is small.", "Where the asymmetry is near 1, Vzz's sign and axis say little."]}, "run_times": {"this_property": ["r²SCAN single point with electric field gradients (10 atoms, 2,754 k-points): 15 s on 16 vCPUs (AMD EPYC).", "r²SCAN single point with electric field gradients (10 atoms, 1,274 k-points): 33 s on 4 vCPUs (AMD EPYC).", "r²SCAN single point (10 atoms, 648 k-points): 24 s on 4 vCPUs (AMD EPYC).", "Together these used 7.8 vCPU-minutes."]}}